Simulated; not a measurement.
{"material": "amorphous Si₀.₈B₀.₂O₁.₉ on GaN", "family": "amorphous insulators on GaN and silicon carbide", "design": {"channel": "GaN", "host": "Si", "guest": "B", "share": 0.2, "nitrogen": 0}, "what": "one periodic stack of amorphous Si₀.₈B₀.₂O₁.₉ and GaN(0001), with two interfaces", "formula": "Ga120B8H18N120O85Si32", "method": "Quenched from the melt with the learned potential PET-MAD, and partly relaxed in r²SCAN with the channel's inner planes held. The barriers use this stack's line-up, HSE06 edges for the channel, and dielectric-dependent PBE0 edges for the vibrating glass. The channel is two mirrored halves, whose backs are capped with hydrogen and face each other across a gap.", "check_against_measurements": {"summary": "Barriers for holes were compared with 18 photoemission values from three groups, mostly of simple oxides on GaN. A change of insulator within one group's values was 0.63 eV off, against 1.03 eV for predicting no change, but among the metal oxides alone it was hardly better than predicting no change. Barriers for electrons failed the same check (1.6 eV off, no better than no change), and oxynitrides, the interface's own dipole and the other properties are unchecked.", "properties": {"barrier for holes": {"bar": "missed, with an error in a change of 0.63 eV, where 0.5 was allowed and predicting no change gives 1.03", "least_change_taken_as_resolved": "0.65 eV"}}, "failed": {"barrier for electrons": "an error in a change of 1.63 eV, against a bar of 0.50 and 1.60 for predicting no change"}}, "known_limit": "Against 12 measured cases on GaN and SiC, ten of this method's conduction edges were within about 0.8 eV, as often high as low. MgO's was about 3 eV too low, and that of an oxide of Al and Ti 1.5 eV too high. So a change in the barrier for electrons between insulators was no better than predicting none.", "caveats": ["By our own rule, a cell is partly crystallised if its cations' strongest Bragg peak is over half a perfect crystal's. Glassy ones have 0.15 to 0.4 of it, and some lie between.", "The hybrid's gaps of these glasses can miss those of real films by about 2 eV either way. Silica's is 9.9 eV against a measured 8.9 (Afanas'ev and Stesmans, 2000), and MgO's barriers on GaN are 2.3 eV for holes and 0.1 for electrons, against a measured 1.2 and 2.8 (Supardan and colleagues, 2019)."], "against_photoemission": "This very pair wasn't compared. In the check's SiO₂ on GaN, the barrier for holes is within 0.1 eV of the median of 2 series of measurements (whose values span 1.2 eV). This design may miss by another amount.", "quench_ps": 13.8, "partly_crystallised": false, "strongest_bragg_peak_of_the_cations": 0.232, "barriers_ev": {"electrons": 3.749, "holes": 3.216}, "r2scan_gap_at_one_k_point_ev": 2.417, "largest_force_left_ev_angstrom": 0.114, "structure_from_learned_potential": {"lattice_angstrom": [[9.567, 5.524, 0.0], [-9.567, 5.524, 0.0], [0.0, 0.0, 45.432]], "sites_fractional": [["Ga", 0.0019, 0.5001, 0.6177], ["Ga", 0.162, 0.8285, 0.6137], ["Ga", 0.0126, 0.0009, 0.617], ["Ga", 0.1718, 0.3389, 0.614], ["Ga", 0.3353, 0.6791, 0.6188], ["Ga", 0.3394, 0.1741, 0.6143], ["Ga", 0.4967, 0.511, 0.6172], ["Ga", 0.6693, 0.8335, 0.6169], ["Ga", 0.501, 0.0031, 0.6209], ["Ga", 0.6688, 0.3401, 0.6211], ["Ga", 0.8383, 0.6759, 0.6175], ["Ga", 0.8372, 0.1761, 0.6172], ["N", 0.1649, 0.6633, 0.602], ["N", 0.3354, 0.9989, 0.6037], ["N", 0.1692, 0.1685, 0.6015], ["N", 0.3335, 0.5124, 0.602], ["N", 0.5084, 0.8411, 0.6046], ["N", 0.5069, 0.3464, 0.6041], ["N", 0.6705, 0.6714, 0.6029], ["N", 0.8398, 0.0042, 0.6072], ["N", 0.6687, 0.1736, 0.6042], ["N", 0.8358, 0.5053, 0.6052], ["N", 0.0018, 0.8362, 0.6003], ["N", 0.0013, 0.3334, 0.6023], ["Ga", 0.1665, 0.6651, 0.5599], ["Ga", 0.3344, 0.9994, 0.5605], ["Ga", 0.1666, 0.1663, 0.5594], ["Ga", 0.3339, 0.5025, 0.5599], ["Ga", 0.5006, 0.8343, 0.5611], ["Ga", 0.5026, 0.3362, 0.5608], ["Ga", 0.6674, 0.6671, 0.5602], ["Ga", 0.8345, 0.0007, 0.5611], ["Ga", 0.6663, 0.1679, 0.5613], ["Ga", 0.8335, 0.5005, 0.5616], ["Ga", 0.9998, 0.8333, 0.559], ["Ga", 1.0, 0.3335, 0.5598], ["N", 0.0, 0.5, 0.5463], ["N", 0.1667, 0.8333, 0.5463], ["N", 0.0, 0.0, 0.5463], ["N", 0.1667, 0.3333, 0.5463], ["N", 0.3333, 0.6667, 0.5463], ["N", 0.3333, 0.1667, 0.5463], ["N", 0.5, 0.5, 0.5463], ["N", 0.6667, 0.8333, 0.5463], ["N", 0.5, 0.0, 0.5463], ["N", 0.6667, 0.3333, 0.5463], ["N", 0.8333, 0.6667, 0.5463], ["N", 0.8333, 0.1667, 0.5463], ["Ga", 0.0, 0.5, 0.5032], ["Ga", 0.1667, 0.8333, 0.5032], ["Ga", 0.0, 0.0, 0.5032], ["Ga", 0.1667, 0.3333, 0.5032], ["Ga", 0.3333, 0.6667, 0.5032], ["Ga", 0.3333, 0.1667, 0.5032], ["Ga", 0.5, 0.5, 0.5032], ["Ga", 0.6667, 0.8333, 0.5032], ["Ga", 0.5, 0.0, 0.5032], ["Ga", 0.6667, 0.3333, 0.5032], ["Ga", 0.8333, 0.6667, 0.5032], ["Ga", 0.8333, 0.1667, 0.5032], ["N", 0.1667, 0.6667, 0.4891], ["N", 0.3333, 1.0, 0.4891], ["N", 0.1667, 0.1667, 0.4891], ["N", 0.3333, 0.5, 0.4891], ["N", 0.5, 0.8333, 0.4891], ["N", 0.5, 0.3333, 0.4891], ["N", 0.6667, 0.6667, 0.4891], ["N", 0.8333, 1.0, 0.4891], ["N", 0.6667, 0.1667, 0.4891], ["N", 0.8333, 0.5, 0.4891], ["N", 0.0, 0.8333, 0.4891], ["N", 1.0, 0.3333, 0.4891], ["Ga", 0.1667, 0.6667, 0.4461], ["Ga", 0.3333, 1.0, 0.4461], ["Ga", 0.1667, 0.1667, 0.4461], ["Ga", 0.3333, 0.5, 0.4461], ["Ga", 0.5, 0.8333, 0.4461], ["Ga", 0.5, 0.3333, 0.4461], ["Ga", 0.6667, 0.6667, 0.4461], ["Ga", 0.8333, 1.0, 0.4461], ["Ga", 0.6667, 0.1667, 0.4461], ["Ga", 0.8333, 0.5, 0.4461], ["Ga", 0.0, 0.8333, 0.4461], ["Ga", 1.0, 0.3333, 0.4461], ["N", 0.0, 0.5, 0.432], ["N", 0.1667, 0.8333, 0.432], ["N", 0.0, 0.0, 0.432], ["N", 0.1667, 0.3333, 0.432], ["N", 0.3333, 0.6667, 0.432], ["N", 0.3333, 0.1667, 0.432], ["N", 0.5, 0.5, 0.432], ["N", 0.6667, 0.8333, 0.432], ["N", 0.5, 0.0, 0.432], ["N", 0.6667, 0.3333, 0.432], ["N", 0.8333, 0.6667, 0.432], ["N", 0.8333, 0.1667, 0.432], ["Ga", 0.0, 0.5, 0.3889], ["Ga", 0.1667, 0.8333, 0.3889], ["Ga", 0.0, 0.0, 0.3889], ["Ga", 0.1667, 0.3333, 0.3889], ["Ga", 0.3333, 0.6667, 0.3889], ["Ga", 0.3333, 0.1667, 0.3889], ["Ga", 0.5, 0.5, 0.3889], ["Ga", 0.6667, 0.8333, 0.3889], ["Ga", 0.5, 0.0, 0.3889], ["Ga", 0.6667, 0.3333, 0.3889], ["Ga", 0.8333, 0.6667, 0.3889], ["Ga", 0.8333, 0.1667, 0.3889], ["N", 0.1667, 0.6667, 0.3748], ["N", 0.3333, 1.0, 0.3748], ["N", 0.1667, 0.1667, 0.3748], ["N", 0.3333, 0.5, 0.3748], ["N", 0.5, 0.8333, 0.3748], ["N", 0.5, 0.3333, 0.3748], ["N", 0.6667, 0.6667, 0.3748], ["N", 0.8333, 1.0, 0.3748], ["N", 0.6667, 0.1667, 0.3748], ["N", 0.8333, 0.5, 0.3748], ["N", 0.0, 0.8333, 0.3748], ["N", 1.0, 0.3333, 0.3748], ["H", 0.3333, 1.0, 0.3524], ["H", 0.1667, 0.1667, 0.3524], ["H", 0.3333, 0.5, 0.3524], ["H", 0.5, 0.8333, 0.3524], ["H", 0.6667, 0.6667, 0.3524], ["H", 0.6667, 0.1667, 0.3524], ["H", 0.8333, 0.5, 0.3524], ["H", 0.0, 0.8333, 0.3524], ["H", 1.0, 0.3333, 0.3524], ["Ga", 0.989, 0.4992, 0.9991], ["Ga", 0.183, 0.8385, 0.9985], ["Ga", 0.0034, 0.988, 0.0003], ["Ga", 0.1668, 0.331, 0.0057], ["Ga", 0.3302, 0.6652, 0.0003], ["Ga", 0.3421, 0.1513, 0.9968], ["Ga", 0.501, 0.4987, 0.9996], ["Ga", 0.6636, 0.8299, 0.0012], ["Ga", 0.4854, 0.9975, 0.996], ["Ga", 0.639, 0.3005, 0.9996], ["Ga", 0.8273, 0.6538, 0.0069], ["Ga", 0.8347, 0.1534, 0.9981], ["N", 0.1577, 0.6595, 0.0137], ["N", 0.3321, 0.995, 0.0178], ["N", 0.1691, 0.1633, 0.0117], ["N", 0.3334, 0.4978, 0.0141], ["N", 0.4982, 0.8321, 0.0136], ["N", 0.4917, 0.3321, 0.0144], ["N", 0.6652, 0.6641, 0.0151], ["N", 0.8391, 0.9928, 0.0148], ["N", 0.6723, 0.1538, 0.0134], ["N", 0.8144, 0.48, 0.0147], ["N", 0.9986, 0.8196, 0.0138], ["N", 0.9974, 0.3316, 0.0114], ["Ga", 0.1657, 0.667, 0.0565], ["Ga", 0.3341, 0.9998, 0.0583], ["Ga", 0.1684, 0.1648, 0.0566], ["Ga", 0.3351, 0.5015, 0.0575], ["Ga", 0.4996, 0.8351, 0.0563], ["Ga", 0.4988, 0.3329, 0.0567], ["Ga", 0.6654, 0.6668, 0.058], ["Ga", 0.834, 0.9993, 0.0571], ["Ga", 0.6665, 0.1636, 0.0561], ["Ga", 0.8304, 0.4954, 0.0577], ["Ga", 0.0019, 0.8328, 0.0573], ["Ga", 0.9977, 0.3329, 0.0568], ["N", 0.0, 0.5, 0.0713], ["N", 0.1667, 0.8333, 0.0713], ["N", 0.0, 0.0, 0.0713], ["N", 0.1667, 0.3333, 0.0713], ["N", 0.3333, 0.6667, 0.0713], ["N", 0.3333, 0.1667, 0.0713], ["N", 0.5, 0.5, 0.0713], ["N", 0.6667, 0.8333, 0.0713], ["N", 0.5, 0.0, 0.0713], ["N", 0.6667, 0.3333, 0.0713], ["N", 0.8333, 0.6667, 0.0713], ["N", 0.8333, 0.1667, 0.0713], ["Ga", 0.0, 0.5, 0.1143], ["Ga", 0.1667, 0.8333, 0.1143], ["Ga", 0.0, 0.0, 0.1143], ["Ga", 0.1667, 0.3333, 0.1143], ["Ga", 0.3333, 0.6667, 0.1143], ["Ga", 0.3333, 0.1667, 0.1143], ["Ga", 0.5, 0.5, 0.1143], ["Ga", 0.6667, 0.8333, 0.1143], ["Ga", 0.5, 0.0, 0.1143], ["Ga", 0.6667, 0.3333, 0.1143], ["Ga", 0.8333, 0.6667, 0.1143], ["Ga", 0.8333, 0.1667, 0.1143], ["N", 0.1667, 0.6667, 0.1284], ["N", 0.3333, 1.0, 0.1284], ["N", 0.1667, 0.1667, 0.1284], ["N", 0.3333, 0.5, 0.1284], ["N", 0.5, 0.8333, 0.1284], ["N", 0.5, 0.3333, 0.1284], ["N", 0.6667, 0.6667, 0.1284], ["N", 0.8333, 1.0, 0.1284], ["N", 0.6667, 0.1667, 0.1284], ["N", 0.8333, 0.5, 0.1284], ["N", 0.0, 0.8333, 0.1284], ["N", 1.0, 0.3333, 0.1284], ["Ga", 0.1667, 0.6667, 0.1715], ["Ga", 0.3333, 1.0, 0.1715], ["Ga", 0.1667, 0.1667, 0.1715], ["Ga", 0.3333, 0.5, 0.1715], ["Ga", 0.5, 0.8333, 0.1715], ["Ga", 0.5, 0.3333, 0.1715], ["Ga", 0.6667, 0.6667, 0.1715], ["Ga", 0.8333, 1.0, 0.1715], ["Ga", 0.6667, 0.1667, 0.1715], ["Ga", 0.8333, 0.5, 0.1715], ["Ga", 0.0, 0.8333, 0.1715], ["Ga", 1.0, 0.3333, 0.1715], ["N", 0.0, 0.5, 0.1856], ["N", 0.1667, 0.8333, 0.1856], ["N", 0.0, 0.0, 0.1856], ["N", 0.1667, 0.3333, 0.1856], ["N", 0.3333, 0.6667, 0.1856], ["N", 0.3333, 0.1667, 0.1856], ["N", 0.5, 0.5, 0.1856], ["N", 0.6667, 0.8333, 0.1856], ["N", 0.5, 0.0, 0.1856], ["N", 0.6667, 0.3333, 0.1856], ["N", 0.8333, 0.6667, 0.1856], ["N", 0.8333, 0.1667, 0.1856], ["Ga", 0.0, 0.5, 0.2287], ["Ga", 0.1667, 0.8333, 0.2287], ["Ga", 0.0, 0.0, 0.2287], ["Ga", 0.1667, 0.3333, 0.2287], ["Ga", 0.3333, 0.6667, 0.2287], ["Ga", 0.3333, 0.1667, 0.2287], ["Ga", 0.5, 0.5, 0.2287], ["Ga", 0.6667, 0.8333, 0.2287], ["Ga", 0.5, 0.0, 0.2287], ["Ga", 0.6667, 0.3333, 0.2287], ["Ga", 0.8333, 0.6667, 0.2287], ["Ga", 0.8333, 0.1667, 0.2287], ["N", 0.1667, 0.6667, 0.2428], ["N", 0.3333, 1.0, 0.2428], ["N", 0.1667, 0.1667, 0.2428], ["N", 0.3333, 0.5, 0.2428], ["N", 0.5, 0.8333, 0.2428], ["N", 0.5, 0.3333, 0.2428], ["N", 0.6667, 0.6667, 0.2428], ["N", 0.8333, 1.0, 0.2428], ["N", 0.6667, 0.1667, 0.2428], ["N", 0.8333, 0.5, 0.2428], ["N", 0.0, 0.8333, 0.2428], ["N", 1.0, 0.3333, 0.2428], ["H", 0.3333, 1.0, 0.2652], ["H", 0.1667, 0.1667, 0.2652], ["H", 0.3333, 0.5, 0.2652], ["H", 0.5, 0.8333, 0.2652], ["H", 0.6667, 0.6667, 0.2652], ["H", 0.6667, 0.1667, 0.2652], ["H", 0.8333, 0.5, 0.2652], ["H", 0.0, 0.8333, 0.2652], ["H", 1.0, 0.3333, 0.2652], ["Si", 0.5046, 0.5436, 0.6847], ["O", 0.0071, 0.8212, 0.6978], ["O", 0.2756, 0.7473, 0.9202], ["O", 0.7512, 0.9755, 0.8564], ["Si", 0.3866, 0.9325, 0.7574], ["O", 0.9151, 0.6965, 0.8012], ["O", 0.5202, 0.731, 0.8141], ["O", 0.9362, 0.5384, 0.963], ["O", 0.6347, 0.0287, 0.9043], ["O", 0.5868, 0.5442, 0.9008], ["O", 0.5415, 0.4755, 0.8073], ["B", 0.9925, 0.8191, 0.6665], ["O", 0.2783, 0.2197, 0.7772], ["O", 0.0311, 0.4604, 0.9198], ["Si", 0.6887, 0.928, 0.8891], ["O", 0.8073, 0.0919, 0.7578], ["B", 0.594, 0.4506, 0.7818], ["O", 0.1436, 0.5748, 0.7444], ["Si", 0.2122, 0.3202, 0.6858], ["O", 0.9146, 0.4058, 0.7109], ["O", 0.0865, 0.765, 0.6533], ["O", 0.3223, 0.8168, 0.7316], ["O", 0.8093, 0.9398, 0.9114], ["B", 0.213, 0.6864, 0.7257], ["O", 0.8906, 0.1481, 0.8117], ["Si", 0.4908, 0.6026, 0.8844], ["O", 0.8445, 0.2001, 0.6614], ["O", 0.6339, 0.8994, 0.7308], ["O", 0.2712, 0.9746, 0.768], ["O", 0.8814, 0.2273, 0.8933], ["Si", 0.225, 0.7975, 0.6739], ["O", 0.3637, 0.1754, 0.6534], ["Si", 0.8895, 0.039, 0.8364], ["O", 0.5613, 0.7707, 0.8846], ["Si", 0.4602, 0.5614, 0.8162], ["Si", 0.158, 0.2656, 0.8576], ["O", 0.886, 0.796, 0.7507], ["O", 0.2026, 0.2809, 0.8244], ["O", 0.3323, 0.7881, 0.6512], ["Si", 0.7299, 0.1988, 0.9045], ["O", 0.0766, 0.8107, 0.9247], ["O", 0.0201, 0.4669, 0.6562], ["O", 0.0703, 0.3136, 0.6968], ["Si", 0.6915, 0.8462, 0.7035], ["O", 0.4096, 0.0705, 0.8351], ["O", 0.8595, 0.7524, 0.6543], ["Si", 0.281, 0.9168, 0.8451], ["O", 0.8277, 0.454, 0.8525], ["O", 0.3293, 0.8033, 0.8355], ["O", 0.3298, 0.8549, 0.9683], ["Si", 0.2356, 0.0735, 0.6735], ["O", 0.6763, 0.844, 0.9613], ["B", 0.7208, 0.0417, 0.7343], ["O", 0.0957, 0.0272, 0.7397], ["O", 0.5753, 0.4486, 0.6822], ["Si", 0.9039, 0.5898, 0.8744], ["O", 0.1243, 0.3836, 0.8705], ["Si", 0.2481, 0.098, 0.754], ["Si", 0.1749, 0.7822, 0.9013], ["Si", 0.0416, 0.3411, 0.9018], ["O", 0.9071, 0.9138, 0.8218], ["O", 0.3067, 0.6322, 0.961], ["O", 0.3738, 0.3149, 0.933], ["O", 0.1166, 0.2757, 0.922], ["Si", 0.8163, 0.9639, 0.9466], ["O", 0.1684, 0.6711, 0.6973], ["Si", 0.2245, 0.3192, 0.7904], ["O", 0.6626, 0.256, 0.8805], ["O", 0.4969, 0.5988, 0.652], ["O", 0.9499, 0.9359, 0.9567], ["O", 0.7312, 0.1215, 0.71], ["Si", 0.2342, 0.2342, 0.9133], ["O", 0.6784, 0.9155, 0.6718], ["Si", 0.533, 0.2307, 0.7402], ["O", 0.1327, 0.8854, 0.8311], ["Si", 0.9191, 0.216, 0.7786], ["O", 0.5617, 0.0589, 0.6589], ["O", 0.073, 0.659, 0.8784], ["O", 0.4987, 0.1617, 0.9741], ["O", 0.5274, 0.0819, 0.7489], ["O", 0.419, 0.8484, 0.7814], ["O", 0.3514, 0.4525, 0.7001], ["B", 0.7147, 0.3207, 0.854], ["O", 0.7619, 0.2979, 0.9338], ["B", 0.6327, 0.3653, 0.6848], ["O", 0.0803, 0.9787, 0.6552], ["O", 0.3758, 0.5359, 0.9113], ["B", 0.3061, 0.7443, 0.9494], ["O", 0.686, 0.5667, 0.7669], ["O", 0.6969, 0.3468, 0.6613], ["O", 0.5788, 0.0056, 0.8221], ["Si", 0.8922, 0.4618, 0.9317], ["O", 0.8457, 0.541, 0.9078], ["O", 0.8592, 0.9328, 0.7079], ["Si", 0.6923, 0.0725, 0.6759], ["O", 0.0834, 0.274, 0.7722], ["O", 0.1986, 0.1708, 0.6938], ["B", 0.5459, 0.1066, 0.8293], ["Si", 0.9626, 0.805, 0.8285], ["O", 0.8885, 0.7141, 0.8583], ["O", 0.6295, 0.3064, 0.7121], ["Si", 0.4755, 0.4848, 0.9292], ["Si", 0.9622, 0.3544, 0.6819], ["O", 0.9158, 0.5774, 0.7504], ["O", 0.652, 0.2452, 0.8292], ["O", 0.8584, 0.1175, 0.959], ["O", 0.3299, 0.488, 0.7925], ["O", 0.0167, 0.1158, 0.8596], ["Si", 0.0948, 0.9468, 0.9415], ["O", 0.9098, 0.3546, 0.7698], ["O", 0.1829, 0.9836, 0.9717], ["O", 0.5635, 0.3225, 0.7705], ["O", 0.4357, 0.5383, 0.8518], ["O", 0.6054, 0.6803, 0.7042], ["Si", 0.967, 0.8953, 0.7237], ["Si", 0.972, 0.4721, 0.7436], ["O", 0.3735, 0.1778, 0.7303], ["O", 0.2731, 0.2614, 0.8788], ["O", 0.163, 0.0699, 0.9184], ["O", 0.2738, 0.9562, 0.6856], ["Si", 0.8532, 0.6583, 0.7682], ["Si", 0.4639, 0.8422, 0.8145], ["O", 0.2675, 0.9168, 0.8806], ["O", 0.5441, 0.5371, 0.9607], ["O", 0.2217, 0.34, 0.6512]]}, "structure_after_r2scan": {"lattice_angstrom": [[9.567, 5.524, 0.0], [-9.567, 5.524, 0.0], [0.0, 0.0, 45.432]], "sites_fractional": [["Ga", 0.0029, 0.5016, 0.6181], ["Ga", 0.1624, 0.8298, 0.614], ["Ga", 0.0125, 0.0022, 0.6172], ["Ga", 0.1722, 0.3399, 0.6143], ["Ga", 0.3359, 0.6803, 0.6193], ["Ga", 0.3402, 0.1751, 0.6148], ["Ga", 0.497, 0.5122, 0.6174], ["Ga", 0.6697, 0.8342, 0.6172], ["Ga", 0.5015, 0.0038, 0.6209], ["Ga", 0.6696, 0.3412, 0.6214], ["Ga", 0.8385, 0.6768, 0.6178], ["Ga", 0.8378, 0.1774, 0.6175], ["N", 0.1658, 0.665, 0.6023], ["N", 0.3356, 0.9999, 0.6039], ["N", 0.1702, 0.1697, 0.6018], ["N", 0.3337, 0.5135, 0.6022], ["N", 0.5087, 0.8415, 0.6046], ["N", 0.5075, 0.3474, 0.6044], ["N", 0.671, 0.6724, 0.603], ["N", 0.8398, 0.0054, 0.6072], ["N", 0.6697, 0.1748, 0.6044], ["N", 0.8368, 0.5064, 0.6054], ["N", 0.0023, 0.8375, 0.6006], ["N", 0.0019, 0.3347, 0.6026], ["Ga", 0.1665, 0.6652, 0.5601], ["Ga", 0.3344, 0.9994, 0.5607], ["Ga", 0.1667, 0.1664, 0.5597], ["Ga", 0.3339, 0.5027, 0.5601], ["Ga", 0.5006, 0.8345, 0.5611], ["Ga", 0.5028, 0.3365, 0.561], ["Ga", 0.6675, 0.6671, 0.5604], ["Ga", 0.8346, 0.0008, 0.5612], ["Ga", 0.6664, 0.168, 0.5615], ["Ga", 0.8335, 0.5006, 0.5617], ["Ga", 0.9998, 0.8334, 0.5592], ["Ga", 0.0, 0.3336, 0.5601], ["N", 0.0, 0.5, 0.5463], ["N", 0.1667, 0.8333, 0.5463], ["N", 0.0, 0.0, 0.5463], ["N", 0.1667, 0.3333, 0.5463], ["N", 0.3333, 0.6667, 0.5463], ["N", 0.3333, 0.1667, 0.5463], ["N", 0.5, 0.5, 0.5463], ["N", 0.6667, 0.8333, 0.5463], ["N", 0.5, 0.0, 0.5463], ["N", 0.6667, 0.3333, 0.5463], ["N", 0.8333, 0.6667, 0.5463], ["N", 0.8333, 0.1667, 0.5463], ["Ga", 0.0, 0.5, 0.5032], ["Ga", 0.1667, 0.8333, 0.5032], ["Ga", 0.0, 0.0, 0.5032], ["Ga", 0.1667, 0.3333, 0.5032], ["Ga", 0.3333, 0.6667, 0.5032], ["Ga", 0.3333, 0.1667, 0.5032], ["Ga", 0.5, 0.5, 0.5032], ["Ga", 0.6667, 0.8333, 0.5032], ["Ga", 0.5, 0.0, 0.5032], ["Ga", 0.6667, 0.3333, 0.5032], ["Ga", 0.8333, 0.6667, 0.5032], ["Ga", 0.8333, 0.1667, 0.5032], ["N", 0.1667, 0.6667, 0.4891], ["N", 0.3333, 1.0, 0.4891], ["N", 0.1667, 0.1667, 0.4891], ["N", 0.3333, 0.5, 0.4891], ["N", 0.5, 0.8333, 0.4891], ["N", 0.5, 0.3333, 0.4891], ["N", 0.6667, 0.6667, 0.4891], ["N", 0.8333, 1.0, 0.4891], ["N", 0.6667, 0.1667, 0.4891], ["N", 0.8333, 0.5, 0.4891], ["N", 0.0, 0.8333, 0.4891], ["N", 1.0, 0.3333, 0.4891], ["Ga", 0.1667, 0.6667, 0.4461], ["Ga", 0.3333, 1.0, 0.4461], ["Ga", 0.1667, 0.1667, 0.4461], ["Ga", 0.3333, 0.5, 0.4461], ["Ga", 0.5, 0.8333, 0.4461], ["Ga", 0.5, 0.3333, 0.4461], ["Ga", 0.6667, 0.6667, 0.4461], ["Ga", 0.8333, 1.0, 0.4461], ["Ga", 0.6667, 0.1667, 0.4461], ["Ga", 0.8333, 0.5, 0.4461], ["Ga", 0.0, 0.8333, 0.4461], ["Ga", 1.0, 0.3333, 0.4461], ["N", 0.0, 0.5, 0.432], ["N", 0.1667, 0.8333, 0.432], ["N", 0.0, 0.0, 0.432], ["N", 0.1667, 0.3333, 0.432], ["N", 0.3333, 0.6667, 0.432], ["N", 0.3333, 0.1667, 0.432], ["N", 0.5, 0.5, 0.432], ["N", 0.6667, 0.8333, 0.432], ["N", 0.5, 0.0, 0.432], ["N", 0.6667, 0.3333, 0.432], ["N", 0.8333, 0.6667, 0.432], ["N", 0.8333, 0.1667, 0.432], ["Ga", 0.0, 0.5, 0.3889], ["Ga", 0.1667, 0.8333, 0.3889], ["Ga", 0.0, 0.0, 0.3889], ["Ga", 0.1667, 0.3333, 0.3889], ["Ga", 0.3333, 0.6667, 0.3889], ["Ga", 0.3333, 0.1667, 0.3889], ["Ga", 0.5, 0.5, 0.3889], ["Ga", 0.6667, 0.8333, 0.3889], ["Ga", 0.5, 0.0, 0.3889], ["Ga", 0.6667, 0.3333, 0.3889], ["Ga", 0.8333, 0.6667, 0.3889], ["Ga", 0.8333, 0.1667, 0.3889], ["N", 0.1667, 0.6667, 0.3748], ["N", 0.3333, 1.0, 0.3748], ["N", 0.1667, 0.1667, 0.3748], ["N", 0.3333, 0.5, 0.3748], ["N", 0.5, 0.8333, 0.3748], ["N", 0.5, 0.3333, 0.3748], ["N", 0.6667, 0.6667, 0.3748], ["N", 0.8333, 1.0, 0.3748], ["N", 0.6667, 0.1667, 0.3748], ["N", 0.8333, 0.5, 0.3748], ["N", 0.0, 0.8333, 0.3748], ["N", 1.0, 0.3333, 0.3748], ["H", 0.3333, 1.0, 0.3524], ["H", 0.1667, 0.1667, 0.3524], ["H", 0.3333, 0.5, 0.3524], ["H", 0.5, 0.8333, 0.3524], ["H", 0.6667, 0.6667, 0.3524], ["H", 0.6667, 0.1667, 0.3524], ["H", 0.8333, 0.5, 0.3524], ["H", 0.0, 0.8333, 0.3524], ["H", 1.0, 0.3333, 0.3524], ["Ga", 0.9883, 0.5005, 0.9993], ["Ga", 0.1821, 0.8401, 0.9984], ["Ga", 0.0025, 0.9887, 0.0005], ["Ga", 0.1665, 0.3324, 0.0053], ["Ga", 0.3297, 0.6657, 0.0002], ["Ga", 0.3419, 0.1523, 0.9968], ["Ga", 0.5007, 0.4993, 0.9998], ["Ga", 0.663, 0.8306, 0.0013], ["Ga", 0.4853, 0.9985, 0.9958], ["Ga", 0.6391, 0.3016, 0.9993], ["Ga", 0.8269, 0.6547, 0.006], ["Ga", 0.8343, 0.1546, 0.9983], ["N", 0.158, 0.6612, 0.0137], ["N", 0.3323, 0.9956, 0.0177], ["N", 0.1683, 0.1642, 0.0117], ["N", 0.3334, 0.4988, 0.0141], ["N", 0.4976, 0.8329, 0.0135], ["N", 0.4921, 0.3327, 0.0145], ["N", 0.6652, 0.6649, 0.0149], ["N", 0.8385, 0.9936, 0.0149], ["N", 0.6714, 0.1545, 0.0135], ["N", 0.8137, 0.4811, 0.0146], ["N", 0.9978, 0.8204, 0.0138], ["N", 0.9972, 0.3328, 0.0115], ["Ga", 0.1657, 0.6671, 0.0564], ["Ga", 0.3342, 0.9998, 0.0582], ["Ga", 0.1684, 0.1649, 0.0566], ["Ga", 0.3351, 0.5016, 0.0574], ["Ga", 0.4996, 0.8353, 0.0562], ["Ga", 0.4989, 0.333, 0.0567], ["Ga", 0.6655, 0.6669, 0.0578], ["Ga", 0.8338, 0.9994, 0.0571], ["Ga", 0.6665, 0.1637, 0.0562], ["Ga", 0.8302, 0.4955, 0.0575], ["Ga", 0.0018, 0.8326, 0.0572], ["Ga", 0.9975, 0.333, 0.0567], ["N", 0.0, 0.5, 0.0713], ["N", 0.1667, 0.8333, 0.0713], ["N", 0.0, 0.0, 0.0713], ["N", 0.1667, 0.3333, 0.0713], ["N", 0.3333, 0.6667, 0.0713], ["N", 0.3333, 0.1667, 0.0713], ["N", 0.5, 0.5, 0.0713], ["N", 0.6667, 0.8333, 0.0713], ["N", 0.5, 0.0, 0.0713], ["N", 0.6667, 0.3333, 0.0713], ["N", 0.8333, 0.6667, 0.0713], ["N", 0.8333, 0.1667, 0.0713], ["Ga", 0.0, 0.5, 0.1143], ["Ga", 0.1667, 0.8333, 0.1143], ["Ga", 0.0, 0.0, 0.1143], ["Ga", 0.1667, 0.3333, 0.1143], ["Ga", 0.3333, 0.6667, 0.1143], ["Ga", 0.3333, 0.1667, 0.1143], ["Ga", 0.5, 0.5, 0.1143], ["Ga", 0.6667, 0.8333, 0.1143], ["Ga", 0.5, 0.0, 0.1143], ["Ga", 0.6667, 0.3333, 0.1143], ["Ga", 0.8333, 0.6667, 0.1143], ["Ga", 0.8333, 0.1667, 0.1143], ["N", 0.1667, 0.6667, 0.1284], ["N", 0.3333, 1.0, 0.1284], ["N", 0.1667, 0.1667, 0.1284], ["N", 0.3333, 0.5, 0.1284], ["N", 0.5, 0.8333, 0.1284], ["N", 0.5, 0.3333, 0.1284], ["N", 0.6667, 0.6667, 0.1284], ["N", 0.8333, 1.0, 0.1284], ["N", 0.6667, 0.1667, 0.1284], ["N", 0.8333, 0.5, 0.1284], ["N", 0.0, 0.8333, 0.1284], ["N", 1.0, 0.3333, 0.1284], ["Ga", 0.1667, 0.6667, 0.1715], ["Ga", 0.3333, 1.0, 0.1715], ["Ga", 0.1667, 0.1667, 0.1715], ["Ga", 0.3333, 0.5, 0.1715], ["Ga", 0.5, 0.8333, 0.1715], ["Ga", 0.5, 0.3333, 0.1715], ["Ga", 0.6667, 0.6667, 0.1715], ["Ga", 0.8333, 1.0, 0.1715], ["Ga", 0.6667, 0.1667, 0.1715], ["Ga", 0.8333, 0.5, 0.1715], ["Ga", 0.0, 0.8333, 0.1715], ["Ga", 1.0, 0.3333, 0.1715], ["N", 0.0, 0.5, 0.1856], ["N", 0.1667, 0.8333, 0.1856], ["N", 0.0, 0.0, 0.1856], ["N", 0.1667, 0.3333, 0.1856], ["N", 0.3333, 0.6667, 0.1856], ["N", 0.3333, 0.1667, 0.1856], ["N", 0.5, 0.5, 0.1856], ["N", 0.6667, 0.8333, 0.1856], ["N", 0.5, 0.0, 0.1856], ["N", 0.6667, 0.3333, 0.1856], ["N", 0.8333, 0.6667, 0.1856], ["N", 0.8333, 0.1667, 0.1856], ["Ga", 0.0, 0.5, 0.2287], ["Ga", 0.1667, 0.8333, 0.2287], ["Ga", 0.0, 0.0, 0.2287], ["Ga", 0.1667, 0.3333, 0.2287], ["Ga", 0.3333, 0.6667, 0.2287], ["Ga", 0.3333, 0.1667, 0.2287], ["Ga", 0.5, 0.5, 0.2287], ["Ga", 0.6667, 0.8333, 0.2287], ["Ga", 0.5, 0.0, 0.2287], ["Ga", 0.6667, 0.3333, 0.2287], ["Ga", 0.8333, 0.6667, 0.2287], ["Ga", 0.8333, 0.1667, 0.2287], ["N", 0.1667, 0.6667, 0.2428], ["N", 0.3333, 1.0, 0.2428], ["N", 0.1667, 0.1667, 0.2428], ["N", 0.3333, 0.5, 0.2428], ["N", 0.5, 0.8333, 0.2428], ["N", 0.5, 0.3333, 0.2428], ["N", 0.6667, 0.6667, 0.2428], ["N", 0.8333, 1.0, 0.2428], ["N", 0.6667, 0.1667, 0.2428], ["N", 0.8333, 0.5, 0.2428], ["N", 0.0, 0.8333, 0.2428], ["N", 1.0, 0.3333, 0.2428], ["H", 0.3333, 1.0, 0.2652], ["H", 0.1667, 0.1667, 0.2652], ["H", 0.3333, 0.5, 0.2652], ["H", 0.5, 0.8333, 0.2652], ["H", 0.6667, 0.6667, 0.2652], ["H", 0.6667, 0.1667, 0.2652], ["H", 0.8333, 0.5, 0.2652], ["H", 0.0, 0.8333, 0.2652], ["H", 1.0, 0.3333, 0.2652], ["Si", 0.5044, 0.5454, 0.6849], ["O", 0.0063, 0.8233, 0.6983], ["O", 0.2726, 0.7485, 0.9201], ["O", 0.7479, 0.9777, 0.8567], ["Si", 0.3848, 0.9359, 0.7579], ["O", 0.911, 0.6979, 0.8014], ["O", 0.5165, 0.7333, 0.8145], ["O", 0.9345, 0.5393, 0.9632], ["O", 0.6318, 0.0306, 0.9046], ["O", 0.5827, 0.546, 0.901], ["O", 0.5377, 0.4783, 0.8076], ["B", 0.9919, 0.8209, 0.6669], ["O", 0.2756, 0.2228, 0.7775], ["O", 0.0278, 0.4618, 0.9199], ["Si", 0.6857, 0.9302, 0.8893], ["O", 0.8045, 0.0935, 0.7581], ["B", 0.5904, 0.4536, 0.7821], ["O", 0.1398, 0.5781, 0.7452], ["Si", 0.2119, 0.3224, 0.6861], ["O", 0.9132, 0.408, 0.7112], ["O", 0.0864, 0.7675, 0.6537], ["O", 0.3194, 0.8199, 0.7322], ["O", 0.8067, 0.9417, 0.9115], ["B", 0.2094, 0.6895, 0.7265], ["O", 0.887, 0.15, 0.8119], ["Si", 0.487, 0.6048, 0.8847], ["O", 0.8446, 0.2025, 0.6619], ["O", 0.6327, 0.9006, 0.731], ["O", 0.2699, 0.9783, 0.7686], ["O", 0.8775, 0.2293, 0.8934], ["Si", 0.2244, 0.7992, 0.6744], ["O", 0.3633, 0.1773, 0.6539], ["Si", 0.886, 0.0409, 0.8366], ["O", 0.5581, 0.7729, 0.8849], ["Si", 0.4562, 0.5638, 0.8165], ["Si", 0.1543, 0.2676, 0.8577], ["O", 0.8838, 0.7983, 0.751], ["O", 0.199, 0.2833, 0.8246], ["O", 0.3317, 0.7886, 0.6518], ["Si", 0.7262, 0.2009, 0.9047], ["O", 0.0739, 0.8123, 0.9247], ["O", 0.0204, 0.4691, 0.6566], ["O", 0.0701, 0.3161, 0.6973], ["Si", 0.691, 0.8482, 0.7038], ["O", 0.4052, 0.0725, 0.8352], ["O", 0.859, 0.7533, 0.6546], ["Si", 0.2769, 0.9189, 0.8452], ["O", 0.8237, 0.4558, 0.8529], ["O", 0.3254, 0.8055, 0.8357], ["O", 0.3283, 0.8557, 0.9682], ["Si", 0.2348, 0.0754, 0.6739], ["O", 0.6746, 0.8454, 0.9615], ["B", 0.7186, 0.043, 0.7345], ["O", 0.0943, 0.0295, 0.7401], ["O", 0.5747, 0.4504, 0.6824], ["Si", 0.9003, 0.5916, 0.8746], ["O", 0.1205, 0.3855, 0.8705], ["Si", 0.2466, 0.1011, 0.7544], ["Si", 0.1717, 0.7836, 0.9013], ["Si", 0.0379, 0.3427, 0.9018], ["O", 0.9035, 0.9155, 0.8221], ["O", 0.3056, 0.6335, 0.9608], ["O", 0.3695, 0.3166, 0.933], ["O", 0.1126, 0.2768, 0.922], ["Si", 0.8142, 0.9653, 0.9467], ["O", 0.1666, 0.6735, 0.6979], ["Si", 0.221, 0.3218, 0.7906], ["O", 0.6586, 0.2577, 0.8808], ["O", 0.4966, 0.5998, 0.6522], ["O", 0.9482, 0.9381, 0.9568], ["O", 0.7287, 0.1228, 0.7103], ["Si", 0.2304, 0.2356, 0.9132], ["O", 0.6789, 0.9182, 0.6721], ["Si", 0.5315, 0.234, 0.7407], ["O", 0.1285, 0.8869, 0.8313], ["Si", 0.9156, 0.218, 0.7788], ["O", 0.5611, 0.0594, 0.659], ["O", 0.0693, 0.6601, 0.8786], ["O", 0.4979, 0.1627, 0.974], ["O", 0.5257, 0.0851, 0.7494], ["O", 0.4166, 0.8515, 0.7818], ["O", 0.3513, 0.4545, 0.7004], ["B", 0.7104, 0.3225, 0.8543], ["O", 0.759, 0.2999, 0.9341], ["B", 0.6319, 0.3669, 0.6851], ["O", 0.08, 0.9805, 0.6554], ["O", 0.3719, 0.5385, 0.9116], ["B", 0.304, 0.7453, 0.9492], ["O", 0.6824, 0.5698, 0.7672], ["O", 0.6964, 0.3482, 0.6616], ["O", 0.5751, 0.0079, 0.8227], ["Si", 0.8894, 0.4636, 0.9319], ["O", 0.8431, 0.5435, 0.9081], ["O", 0.8586, 0.935, 0.7082], ["Si", 0.6919, 0.0746, 0.6762], ["O", 0.0798, 0.2761, 0.7725], ["O", 0.1979, 0.1728, 0.6941], ["B", 0.5415, 0.109, 0.8294], ["Si", 0.9586, 0.8064, 0.8287], ["O", 0.8848, 0.7159, 0.8586], ["O", 0.6282, 0.3091, 0.7126], ["Si", 0.4713, 0.4863, 0.9293], ["Si", 0.962, 0.3569, 0.6824], ["O", 0.9119, 0.5792, 0.7508], ["O", 0.6477, 0.2474, 0.8296], ["O", 0.8557, 0.1184, 0.9591], ["O", 0.326, 0.4906, 0.7928], ["O", 0.0133, 0.1177, 0.8597], ["Si", 0.0926, 0.9487, 0.9415], ["O", 0.9059, 0.3564, 0.77], ["O", 0.1819, 0.9856, 0.9715], ["O", 0.5611, 0.3257, 0.7709], ["O", 0.4316, 0.5405, 0.8521], ["O", 0.6053, 0.6822, 0.7044], ["Si", 0.9659, 0.8973, 0.724], ["Si", 0.9684, 0.4743, 0.7439], ["O", 0.372, 0.181, 0.7307], ["O", 0.2696, 0.2636, 0.8788], ["O", 0.1597, 0.0714, 0.9184], ["O", 0.2725, 0.9579, 0.686], ["Si", 0.8495, 0.6603, 0.7684], ["Si", 0.4606, 0.8447, 0.8149], ["O", 0.2641, 0.9184, 0.8807], ["O", 0.5406, 0.5378, 0.9608], ["O", 0.2213, 0.3418, 0.6516]]}, "definitions": "The barrier for holes is the channel's valence edge less the insulator's, and that for electrons is the insulator's conduction edge less the channel's. By our own rule, the glass's valence edge passes over one filled level for every 20 anions, which in oxides usually puts it 0.2 to 0.7 eV under the highest, and with nitrogen can put it further. Its conduction edge passes over up to as many empty levels that are spread over fewer than ten atoms.", "run_times": ["r²SCAN and HSE06 on the channel's crystal (4 atoms): 11 s on 16 vCPUs (Intel Xeon).", "melt, quench and vibrations of the glass with PET-MAD, 6 runs (116 atoms): 1,017 to 2,958 s each on 4 vCPUs (AMD EPYC, Intel Xeon).", "r²SCAN relaxation of the glass in the DFT code, 6 runs (116 atoms): 87 to 425 s each on 16 vCPUs (AMD EPYC, Intel Xeon).", "levels of the glass in the DFT code, once with HSE06 and twice with dielectric-dependent PBE0, 6 runs (116 atoms): 215 to 599 s each on 16 vCPUs (AMD EPYC, Intel Xeon).", "melt and quench of the insulator on the channel with PET-MAD, 10 runs (293 atoms): 1,166 to 1,856 s each on 16 vCPUs (AMD EPYC).", "r²SCAN relaxation of the stack in the DFT code, 10 runs (383 atoms): 202 to 1,067 s each on 16 vCPUs (AMD EPYC, Intel Xeon)."]}